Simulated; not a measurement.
{"formula": "Rb2Hg3S4", "space_group": "Ibam", "property": "point defect", "of": {"defect": "Li on Hg's site", "site": ["Hg", "4a", 0, 0, 0.25]}, "method": {"name": "r²SCAN+rVV10 supercell at one k-point, searched from several starting structures in PBEsol, corrected for its size, and set against HSE06's band edges", "program": "VASP 6.6.1, with our DFT code for the band edges and the permittivity, and pydefect 0.10.1 for the correction", "known_error": "Twenty-four acceptors' levels were 0.26 eV from measured ones on average, and mostly too deep; formation energies were 0.5 eV off for Schottky and Frenkel pairs, nearly all in halides, and a like calculation of neutral oxygen vacancies was 0.8 eV off."}, "notes": ["Charges from +1 to −1 were calculated, in a supercell of 54 atoms whose images lie 11.3 Å apart. There, at one mean-value k-point, away from Γ, VASP relaxed eleven defect structures with PBEsol, and then, with r²SCAN+rVV10, the best at each charge that the defect held. A relaxation stops, often at its first step in the second functional, once it is predicted to gain under 4 meV more in the first or 8 meV in the second, and that gain is counted. One that runs out of steps may have up to 50 meV left. The size correction (after Kumagai and Oba) uses a static permittivity of 9 to 28 by axis. Of two sites it is on the one that is lowest at a charge of −1, by 0.08 eV in PBEsol. Its other charges were started only there, and on another site its levels may differ.", "This Li has no valence electron left to give once the defect's charge is −1, so at +1 the further holes are on the host's atoms. Only the nearest neighbours are listed, so longer bonds may be left out. HSE06 often makes so wide a gap too narrow, by a few tenths of an eV or, in the widest, by over 2 eV, so levels may lie further from one edge or both than is given, and one just inside the true gap may be missed. The edges' error also passes into the formation energies of charged states, and of those with a shallow or localised carrier.", "The remaining notes are on the crystal's structure and ground state.", "The gap in r²SCAN+rVV10 is typically 20 to 30% too narrow, by our tests."], "caution": "Some of these results are doubtful; see the notes after them.", "values": {"host_band_gap_eV": 2.73, "stable_charges": [1, -1], "transition_levels": [{"charges": "+1/-1", "above_valence_band_eV": 0.81, "below_conduction_band_eV": 1.91}], "formation_energy_with_fermi_level_at_valence_band_top_eV": {"+1": -0.15, "-1": 1.47}, "formation_energy_with_fermi_level_in_mid_gap_eV": 0.11, "growth_for_these_energies": {"favours_the_defect": "most", "chemical_potentials_from_elements_at_0_K_eV": {"Li": -2.14, "Hg": -0.43}, "in_equilibrium_with": ["solid Rb₂HgS₂ from our own calculations", "solid Li₂S from the Materials Project", "solid Rb₂S₃ from the Materials Project"]}}, "structure": {"cell": {"a": 6.2, "b": 11.28, "c": 14.029}, "sites": [["Rb", "8j", 0.2379, 0.3797, 0], ["Hg", "4a", 0, 0, 0.25], ["Hg", "8g", 0, 0.3435, 0.25], ["S", "16k", 0.2256, 0.1316, 0.1354]], "relaxed_in": "r²SCAN+rVV10", "starting_structure": "a calculated one from the Open Quantum Materials Database"}, "ground_state": {"method": "r²SCAN+rVV10", "program": "our DFT code", "energy_above_hull_meV_per_atom": 0, "magnetic_order": "none"}, "notes_on_the_results": {"notes": ["Aligned by the mean electrostatic potential, HSE06's valence-band top lies 0.39 eV below r²SCAN+rVV10's, and its conduction-band bottom 0.24 eV above r²SCAN+rVV10's, whose gap is 2.11 eV with the supercell's settings. These values leave out spin–orbit coupling, which hardly changes the ground state's gap. Unless it is said below, a deep level stays put while those edges move, so its depth changes by that edge's shift.", "The level (+1/−1) takes more than one electron at once (negative U), and there the charge 0 lies 0.24 eV higher with its hole self-trapped (and its self-interaction taken out).", "At a charge of −1, it has 4 S at 2.51 Å, where Hg had 4 S at 2.60 Å. At a charge of +1, it has 4 S at 2.38 Å, where Hg had 4 S at 2.60 Å, and lies 0.6 Å off the site, and 2 S atoms have moved 1.1 Å towards the defect's site, and two S have formed a bond of 2.12 Å.", "The following capture's numbers are only for information, and aren't settled, since one of its two states is never stable. At a charge of 0 the defect can capture an electron from the conduction-band bottom, which frees 2.15 eV. The atoms then move, by 5.0 amu^½ Å in mass-weighted distance, and give 0.44 eV to phonons, so the emission peaks at 1.72 eV. Of that relaxation, 0.23 eV is the correction for the cell's size, mostly for the ions' polarisation beyond it. The motion and its forces are only those within the cell. By the forces that set off that motion, the phonons' mean energy is 22 meV, and so the Huang–Rhys factor is 20. That makes the band 0.23 eV wide at half its height in the cold, and 0.36 eV at 300 K. The two states' parabolas cross 1.7 eV up, which is the classical barrier to capture without light. Any error in HSE06's gap passes into these energies. This capture is at the level (0/−1), 0.58 eV above the valence-band top and 2.15 eV below the conduction-band bottom. That isn't among the levels above, since the state at a charge of 0 misses being stable by 0.24 eV where it comes nearest. In that state the hole traps itself. It is shared by two S, which close from 4.18 to 3.87 Å and hold 34% and 24% of its orbital.", "With the Fermi level at the valence-band top, the formation energy is 0.90 eV at a charge of 0. By these runs that charge is never stable.", "With the Fermi level less than 0.15 eV above the valence-band top, or less than 1.26 eV below the conduction-band bottom, its energy is below zero, so it would form until it had pushed the Fermi level back."]}, "run_times": {"this_property": ["Our DFT code, r²SCAN single point, 2 runs (18 atoms): 13 s (24 k-points) and 29 s (80 k-points) on 4 vCPUs (Intel Xeon).", "Our DFT code, r²SCAN single point with band energies, 2 runs (18 atoms, 24 k-points): 11 s (bands at 33 k-points) and 16 s (bands at 59 k-points) on 16 vCPUs (Intel Xeon).", "Our DFT code, r²SCAN single point with band energies (18 atoms, 45 k-points, bands at 4 k-points): 19 s on 4 vCPUs (Intel Xeon).", "Our DFT code, HSE06 single point with band energies (18 atoms, 24 k-points, bands at 2 k-points): 3.3 min on 16 vCPUs (Intel Xeon).", "Our DFT code, r²SCAN DFPT Γ-point phonons, permittivity and Born charges with their ground state (18 atoms, 45 k-points, further k-points of its own for the field's response): 2.4 min on 16 vCPUs (Intel Xeon).", "pydefect, finite-size charge corrections, 16 runs: 2 to 3 s each on 4 vCPUs, summing to 36 s.", "Its runs, timed or not, include those on the perfect crystal, and any on an element, but not those behind its hull of competing phases."]}}